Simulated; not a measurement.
{"formula": "Hf5Ru4Ir", "space_group": "P4/mmm", "property": "Mössbauer parameters", "of": {"nucleus": "193Ir"}, "method": {"name": "r²SCAN", "program": "dft", "known_error": "These runs use's own PAW data, which differ from the ground state's."}, "notes": ["Spin–orbit coupling is left out, which can move the gradients at and beside Hf and Ir. In our tests it moved some heavy elements' by next to nothing, and Bi's in Bi₂Se₃ by over half."], "structure": {"cell": {"a": 3.247, "c": 16.076}, "sites": [["Hf", "1a", 0, 0, 0], ["Hf", "2g", 0, 0, 0.1997], ["Hf", "2g", 0, 0, 0.3994], ["Ru", "2h", 0.5, 0.5, 0.1003], ["Ru", "2h", 0.5, 0.5, 0.3008], ["Ir", "1d", 0.5, 0.5, 0.5]], "relaxed_in": "r²SCAN", "starting_structure": "a calculated one from the Alexandria database"}, "values": {"sites": {"Ir": {"isomer_shift_mm_per_s": 1.4, "quadrupole_splitting_mm_per_s": -1.15, "Vzz_1e21_V_per_m2": -7.46, "asymmetry": 0, "Vzz_axis": "along c"}}}, "ground_state": {"method": "r²SCAN", "program": "dft", "energy_above_hull_meV_per_atom": 22, "magnetic_order": "none"}, "notes_on_the_results": {"notes": ["The parameters are for atoms at rest. Velocities are for the γ ray of 73 keV. The splitting has the sign of eQVzz, for the ground level's tabulated quadrupole moment Q of +751 mb (Stone, IAEA, INDC(NDS)-0833, 2021).", "By Löwdin's projections in the DFT code, Ir's d orbitals hold 8.00 electrons, and dxy + dx²−y² − (dxz + dyz)/2 − dz² is +0.08, with z along the axis of Vzz. These counts move charge from anions to cations, so they compare only between sites with like neighbours, and to about 0.03 electron. A positive imbalance makes Vzz more positive, but uneven p orbitals, which aren't counted, often outweigh it.", "The isomer shift is against Ir metal, from the density at the nucleus by a straight line that is fitted to the measured shifts of 7 sites. So few sites make the known error itself unsure, and five of them are complex ions, which we calculated in salts of our own choice."]}, "run_times": {"this_property": ["r²SCAN single point with electric field gradients (10 atoms, 2,352 k-points): 5.5 min on 4 vCPUs (Intel Xeon).", "r²SCAN single point with electric field gradients on a coarser k-mesh as a check (10 atoms, 1,176 k-points): 63 s on 4 vCPUs (Intel Xeon).", "r²SCAN single point (10 atoms, 484 k-points): 26 s on 4 vCPUs (AMD EPYC).", "Together these used 28 vCPU-minutes."]}}